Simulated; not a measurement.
{"formula": "Tl2Cr3Te6", "space_group": "C2/m", "property": "Bader charges", "method": {"name": "r²SCAN+rVV10, with Bader's analysis of the density", "program": "our DFT code", "known_error": "In our tests on over 100 crystals, our DFT code's and VASP's mean charges of an element differed by 0.01 e in the median, and by about 0.3 e at most, in perchlorates, where our DFT code's match a calculation with all the electrons."}, "notes": ["A Bader charge is not an oxidation state: in a salt it's usually smaller, and in an alloy it also counts how the atoms share the space.", "Our own script averages the atoms' charges, and gives any maximum of the density on a bond between two like atoms of a non-metal or metalloid to those atoms.", "Electrons between the atoms, as in an electride, count as an atom's unless the density has a maximum there.", "The values leave out spin–orbit coupling.", "The remaining notes are on the crystal's structure and ground state.", "r²SCAN+rVV10 can give a metal moments that are too large, or that the real one lacks, and can choose the wrong order."], "caution": "The crystal's structure or ground state is in some doubt; see the notes after the results.", "structure": {"cell": {"a": 6.92, "b": 12.016, "c": 8.123, "beta": 106.89}, "sites": [["Tl", "4g", 0, 0.1644, 0], ["Cr", "2c", 0, 0, 0.5], ["Cr", "4h", 0, 0.3295, 0.5], ["Te", "4i", 0.2711, 0, 0.3116], ["Te", "8j", 0.2329, 0.1657, 0.6919]], "relaxed_in": "r²SCAN+rVV10", "starting_structure": "a calculated one from the Alexandria database"}, "values": {"mean_charges_e": {"Tl": 0.49, "Cr": 1.0, "Te": -0.66}, "mean_basin_volumes_Å3": {"Tl": 30.8, "Cr": 12.3, "Te": 36.8}}, "ground_state": {"method": "r²SCAN+rVV10", "program": "our DFT code", "energy_above_hull_meV_per_atom": 9, "magnetic_order": "ferromagnetic", "kind_of_order_is_decided_in_this_method": false}, "notes_on_the_results": {"notes": ["The remaining notes are on the crystal's structure and ground state.", "The magnetic order is undecided, since the lowest states are too close to rank with confidence."]}, "run_times": {"this_property": ["Our DFT code, r²SCAN+rVV10 single point with Bader charges (11 atoms, 294 k-points, spin-polarised): 65 s on 16 vCPUs (AMD EPYC)."]}}